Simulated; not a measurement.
{"material": "amorphous Ge₅₀In₂₀Se₃₀", "family": "infrared chalcogenide glasses", "design": {"base": "Ge", "second": "In", "second_percent": 20, "third": "Se", "third_percent": 30, "fourth": null, "fourth_percent": 0}, "nominal_atomic_percent": {"Ge": 50.0, "In": 20.0, "Se": 30.0}, "method": "One cell of this glass, which learned potentials quenched from the melt and DFT then relaxed. One cell's values scatter about the glass's. The melts were cooled under a load, which was chosen to bring six trial glasses near their measured densities. So fast a quench leaves more disorder than a real glass has, and the composition may really crystallise or unmix. VASP then calculated the cells in r²SCAN+rVV10 at one k-point, without spin. A cell counts as relaxed if no force is over 0.15 eV/Å. A learned potential proposes how the ions follow a strain or a field, and directions in which it slides are pinned. That can leave one cell's modulus a fifth too high. The moduli are Voigt's averages, an upper bound. Neighbours are counted within 0.4 Å of the sum of their covalent radii but not across four-membered rings, and their means are over the atoms. The mean bond length averages each kind of bond's median. The formation energy is from the elements' crystals and molecules, whose runs had their own cutoff and k-meshes, with no correction. The electrons' responses are plain r²SCAN's. The spectrum is of independent electrons on a finer mesh, with the empty bands raised by HSE06's shift. Tauc's line is fitted where α is 100,000 to 400,000 per cm. The index is at 1550 nm, from that spectrum alone. The index leaves out the defects' absorption, below the Tauc gap or under 0.25 eV in r²SCAN. A nearly gapless cell's index can be a fifth from the others'.", "check_against_measurements": {"summary": "Against measurements on chalcogenide films and glasses, this method's mean error, and its root-mean-square error in a change, were: density 3% low and 4% (32 cases, and 1 with no value); Young's modulus 14% low and 20% (32 cases); index 7% high and 11% (18 cases); dielectric constant κ 4% high and 24% (8 cases, and 2 with no value); Tauc gap 22% low and 29% (27 cases). Over amorphous materials of all sorts, they were 1% high and 2% for 50 bond lengths, and 1% high and 13% for 53 coordination numbers. Between like materials the Tauc gap did no better than predicting no change. There were too few cases to judge dielectric constant κ. No formation energy or thermal conductivity was compared.", "properties": {"density": {"bar": "met", "least_change_taken_as_resolved": "10%"}, "Young's modulus": {"bar": "missed, with an error in a change of 20%, against a bar of 13% and 44% for predicting no change", "least_change_taken_as_resolved": "22%"}, "refractive index": {"bar": "missed, with an error in a change of 11%, against a bar of 3.5% and 22% for predicting no change", "least_change_taken_as_resolved": "13%"}, "mean bond length": {"bar": "missed, with an error in a change of 2.7% among films, against a bar of 2% and 22% for predicting no change", "least_change_taken_as_resolved": "4%"}, "mean coordination number": {"bar": "missed, with an error in a change of 13% (15% among films), against a bar of 10% and 69% for predicting no change", "least_change_taken_as_resolved": "17%"}}, "failed": {"Tauc gap, between like materials": "an error in a change of 29%, against a bar of 9% and 24% for predicting no change"}}, "atoms_in_the_cell": {"Ge": 50, "In": 20, "Se": 30}, "density_g_per_cm3": 5.346, "youngs_modulus_gpa": 45.162, "mean_coordination": 3.6, "mean_bond_length_angstrom": 2.592, "formation_energy_ev_per_atom": -0.124, "bulk_modulus_gpa": 37.043, "shear_modulus_gpa": 17.413, "failures": [], "structure_from_the_learned_potential": {"cubic_cell_side_angstrom": 13.722, "positions_angstrom": {"Ge": [[8.507, 2.283, 13.381], [4.218, 8.796, 4.476], [8.165, 5.077, 7.768], [12.651, 1.201, 8.95], [12.937, 4.788, 5.215], [5.339, 4.323, 0.664], [4.365, 6.038, 7.901], [10.24, 2.963, 1.349], [3.448, 7.07, 11.93], [8.994, 9.347, 13.336], [5.401, 7.759, 6.461], [5.554, 8.418, 12.07], [6.165, 4.106, 4.37], [3.269, 4.897, 13.178], [7.019, 6.005, 5.738], [6.371, 9.356, 8.12], [9.332, 11.821, 13.092], [1.615, 4.524, 10.04], [13.224, 4.108, 11.24], [9.741, 1.203, 11.486], [8.408, 2.606, 8.01], [4.896, 1.862, 1.206], [9.02, 7.801, 11.383], [3.401, 3.358, 11.283], [9.377, 5.434, 12.025], [11.902, 0.591, 12.537], [5.841, 3.778, 10.781], [10.401, 2.317, 9.375], [6.637, 1.87, 9.534], [13.154, 5.338, 13.401], [7.244, 4.269, 12.734], [3.189, 0.0, 9.233], [6.917, 7.933, 10.103], [1.095, 0.337, 7.86], [2.435, 1.068, 11.53], [10.541, 5.922, 8.054], [10.643, 9.325, 1.492], [1.388, 4.725, 1.05], [3.538, 3.78, 7.113], [10.951, 4.536, 10.204], [6.321, 5.671, 9.315], [1.753, 8.411, 13.063], [12.303, 1.524, 1.051], [0.909, 2.356, 1.615], [10.77, 5.09, 0.295], [2.697, 6.646, 9.601], [13.663, 1.603, 11.178], [4.716, 1.64, 8.046], [2.639, 0.958, 0.398], [11.793, 12.626, 8.512]], "In": [[3.944, 10.81, 0.579], [2.63, 5.794, 3.19], [10.724, 10.2, 8.486], [0.58, 2.507, 4.308], [6.988, 9.778, 4.119], [0.227, 8.964, 3.49], [10.499, 6.833, 2.209], [9.568, 12.797, 1.935], [13.046, 10.813, 1.109], [9.818, 7.85, 6.229], [13.107, 9.732, 10.545], [8.766, 3.654, 3.523], [2.937, 10.556, 9.997], [11.545, 1.407, 4.716], [4.714, 11.565, 7.821], [13.21, 6.741, 7.1], [0.069, 11.76, 5.038], [5.821, 13.675, 11.378], [8.385, 0.57, 6.356], [4.23, 12.643, 3.588]], "Se": [[6.812, 0.634, 0.241], [10.789, 12.949, 6.291], [5.138, 10.841, 11.925], [11.713, 11.887, 12.463], [8.431, 10.107, 7.057], [3.044, 3.67, 4.765], [5.389, 5.739, 2.628], [5.086, 1.334, 3.484], [2.269, 12.598, 1.644], [1.411, 10.695, 12.393], [10.801, 7.863, 9.778], [13.173, 7.751, 13.025], [6.94, 8.248, 0.321], [2.768, 8.609, 1.487], [12.11, 9.123, 6.262], [1.689, 0.373, 5.515], [5.976, 11.422, 2.059], [8.572, 12.827, 11.025], [10.657, 4.037, 5.69], [8.821, 0.873, 3.774], [8.535, 7.162, 4.075], [12.816, 6.299, 3.305], [12.229, 13.266, 2.454], [2.05, 7.54, 5.045], [0.282, 11.711, 7.991], [1.252, 3.573, 7.883], [5.73, 13.697, 6.464], [1.125, 8.175, 8.697], [9.583, 10.565, 3.29], [3.368, 10.94, 5.461]]}}, "structure_relaxed_by_dft": {"cubic_cell_side_angstrom": 13.71, "positions_angstrom": {"Ge": [[8.45, 2.224, 13.354], [4.436, 8.671, 4.403], [8.104, 5.151, 7.868], [12.624, 1.236, 8.905], [12.811, 4.59, 5.327], [5.338, 4.414, 0.63], [4.325, 6.074, 7.912], [10.148, 2.941, 1.414], [3.418, 7.149, 11.972], [9.069, 9.238, 13.374], [5.447, 7.737, 6.479], [5.52, 8.488, 12.113], [6.105, 3.974, 4.51], [3.241, 4.984, 13.202], [7.007, 5.937, 5.793], [6.382, 9.332, 8.167], [9.313, 11.738, 13.067], [1.644, 4.565, 10.061], [13.232, 4.166, 11.218], [9.718, 1.245, 11.45], [8.38, 2.695, 7.949], [4.831, 1.966, 1.011], [9.0, 7.794, 11.351], [3.362, 3.384, 11.362], [9.373, 5.433, 11.96], [11.871, 0.643, 12.543], [5.772, 3.776, 10.829], [10.386, 2.345, 9.325], [6.65, 1.993, 9.459], [13.123, 5.356, 13.396], [7.259, 4.278, 12.727], [3.356, 13.586, 9.505], [6.851, 7.916, 10.168], [1.227, 0.352, 7.975], [2.309, 1.101, 11.589], [10.466, 5.882, 8.0], [10.783, 9.412, 1.58], [1.35, 4.759, 1.106], [3.523, 3.802, 7.123], [10.99, 4.572, 10.119], [6.221, 5.672, 9.385], [1.749, 8.58, 13.049], [12.221, 1.52, 1.104], [0.83, 2.361, 1.702], [10.721, 5.039, 0.264], [2.691, 6.702, 9.636], [13.601, 1.666, 11.149], [4.649, 1.644, 8.076], [2.546, 1.083, 0.4], [11.775, 12.607, 8.595]], "In": [[4.095, 10.892, 0.634], [2.575, 5.835, 3.265], [10.699, 10.187, 8.374], [0.539, 2.361, 4.419], [6.963, 9.575, 3.728], [13.469, 8.682, 3.491], [10.51, 6.852, 2.116], [9.422, 12.686, 1.942], [13.367, 10.867, 1.167], [9.936, 7.773, 6.101], [12.926, 9.792, 10.712], [8.708, 3.73, 3.606], [2.696, 10.459, 9.673], [11.525, 1.237, 4.747], [4.786, 11.561, 7.858], [13.584, 6.772, 6.787], [0.654, 11.441, 5.035], [5.966, 13.599, 10.95], [8.297, 0.665, 6.314], [4.273, 12.837, 3.665]], "Se": [[6.57, 0.631, 13.575], [10.64, 12.947, 6.396], [5.077, 10.865, 11.891], [11.732, 11.923, 12.577], [8.411, 9.91, 6.954], [2.994, 3.651, 4.792], [5.387, 5.657, 2.702], [5.259, 1.497, 3.257], [2.358, 12.682, 1.647], [1.488, 10.81, 12.206], [10.759, 7.863, 9.713], [13.15, 7.829, 13.126], [6.913, 8.328, 0.399], [2.769, 8.747, 1.5], [12.161, 9.146, 6.195], [1.862, 0.312, 5.566], [6.115, 11.664, 2.095], [8.686, 12.793, 10.928], [10.523, 3.826, 5.742], [8.866, 0.881, 3.744], [8.576, 6.964, 4.024], [12.706, 5.802, 3.227], [12.083, 13.203, 2.46], [1.891, 7.628, 5.047], [0.327, 11.688, 8.026], [1.239, 3.646, 7.906], [5.676, 0.081, 6.425], [0.965, 8.137, 8.853], [9.515, 10.478, 3.423], [3.635, 10.855, 5.373]]}}, "run_times": ["melt and quench on a learned NEP in LAMMPS, and an anneal on PET-MAD-S 1.6, 6 runs (100 atoms): 832 to 1,537 s each on 4 vCPUs (AMD EPYC, Intel Xeon).", "r²SCAN+rVV10 relaxation in VASP, 6 runs (100 atoms): 584 to 1,500 s each on 16 vCPUs (AMD EPYC).", "r²SCAN response to a field in VASP, with no result, 3 runs: 60 to 153 s each on 16 vCPUs (AMD EPYC).", "r²SCAN+rVV10 elastic constants in VASP, 6 runs (100 atoms): 783 to 1,643 s each on 16 vCPUs (AMD EPYC, Intel Xeon).", "HSE06 levels in VASP, 4 runs (100 atoms): 103 to 165 s each on 16 vCPUs (AMD EPYC, Intel Xeon).", "r²SCAN optical spectrum in VASP, 4 runs (100 atoms): 358 to 526 s each on 16 vCPUs (AMD EPYC, Intel Xeon).", "r²SCAN response to a field in VASP (100 atoms): 1,788 s on 16 vCPUs (Intel Xeon).", "r²SCAN+rVV10 force constants in VASP (100 atoms): 976 s on 16 vCPUs (AMD EPYC)."]}